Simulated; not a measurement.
{"formula": "C14H32N2O8P2", "space_group": "P-1", "property": "effective masses", "method": {"name": "r²SCAN+rVV10 without spin–orbit coupling or phonons, as the bare bands' conductivity masses, averaged over each edge's carriers at 300 K", "program": "The DFT code and BoltzTraP2 26.3.1"}, "notes": ["A carrier's mass is the harmonic mean over directions.", "The distance to the next band is the least at one k-point, among the states within 0.1 eV of the edge.", "A density-of-states mass gives the effective density of states at 300 K, and can lie under the conductivity mass where a band isn't parabolic.", "Coordinates of k are in the reciprocal axes of the conventional cell.", "The remaining notes are on the crystal's structure and ground state.", "In a crystal of molecules, the gap in r²SCAN+rVV10 was typically 35 to 45% narrower than by G₀W₀ in our tests."], "caution": "Some of these results are doubtful; see the notes after them.", "values": {"electron_mass_mₑ": 3.2, "electron_masses_by_direction_mₑ": {"at 15° from [111]": 2.0, "at 4° from [1−1−1]": 2.8, "at 20° from [01−1]": 12}, "electron_density_of_states_mass_mₑ": 3.9, "effective_density_of_conduction_states_at_300_K_per_cm3": 1.9e+20, "conduction_bottom_at": "Γ", "distance_to_the_next_conduction_band_eV": 0.3, "hole_mass_mₑ": 17, "hole_masses_by_direction_mₑ": {"at 19° from [1−10]": 12, "at 24° from the normal to the bc plane": 20, "at 18° from c": 27}, "hole_density_of_states_mass_mₑ": 12, "effective_density_of_valence_states_at_300_K_per_cm3": 1.1e+21, "valence_top_at": "near k = (−0.25, 0.46, 0.07)", "distance_to_the_next_valence_band_eV": 0.02}, "structure": {"cell": {"a": 8.284, "b": 8.538, "c": 8.462, "alpha": 106.85, "beta": 114.37, "gamma": 96.17}, "sites": [["C", "2i", -0.0039, 0.3701, 0.2459], ["C", "2i", 0.0421, 0.5495, 0.2586], ["C", "2i", 0.0967, 0.1878, 0.409], ["C", "2i", 0.2474, 0.1842, 0.5837], ["C", "2i", 0.2638, 0.7604, 0.2778], ["C", "2i", 0.4381, 0.795, 0.2644], ["C", "2i", 0.4974, 0.7473, 0.7647], ["H", "2i", -0.0058, 0.2814, 0.1213], ["H", "2i", 0.0371, 0.8465, 0.5953], ["H", "2i", 0.0722, 0.4326, 0.8552], ["H", "2i", 0.0618, 0.636, 0.3931], ["H", "2i", 0.095, 0.0968, 0.2857], ["H", "2i", 0.1404, 0.6614, 0.7634], ["H", "2i", 0.1571, 0.7958, 0.1747], ["H", "2i", 0.2149, 0.0622, 0.5978], ["H", "2i", 0.2043, 0.2245, 0.965], ["H", "2i", 0.2597, 0.2853, 0.707], ["H", "2i", 0.2866, 0.8366, 0.4177], ["H", "2i", 0.3336, 0.0285, 0.9263], ["H", "2i", 0.3669, 0.5059, 0.5791], ["H", "2i", 0.4002, 0.4619, 0.2777], ["H", "2i", 0.4268, 0.6991, 0.1379], ["H", "2i", 0.4632, 0.9199, 0.2546], ["P", "2i", 0.2714, 0.1102, 0.0536], ["O", "2i", 0.1299, 0.3542, 0.4083], ["O", "2i", 0.2056, 0.585, 0.2431], ["O", "2i", 0.3661, 0.8101, 0.7154], ["O", "2i", 0.4141, 0.208, 0.5741], ["N", "2i", 0.487, 0.5837, 0.6902]], "relaxed_in": "r²SCAN+rVV10", "starting_structure": "a measured one from the Crystallography Open Database"}, "ground_state": {"method": "r²SCAN+rVV10", "program": "dft", "energy_above_hull_meV_per_atom": 304, "magnetic_order": "none"}, "notes_on_the_results": {"notes": ["HSE06 puts the valence top at zone-boundary point k = (0.5, −0.5, 0), so the holes' masses may differ from these.", "The remaining notes are on the crystal's structure and ground state.", "Its volume ends 6% smaller than in the measured structure from which it began. The calculation leaves out thermal and zero-point expansion."], "on_the_method": {"known_error": "We have no test on crystals of molecules or on bands as narrow as its electrons' and holes', whose masses depend strongly on the functional, and whose real carriers often hop as small polarons."}}, "run_times": {"this_property": ["r²SCAN+rVV10 single point with band energies, 6 runs (58 atoms, 3×3×3 k-mesh): from 8 s (bands at 1 k-point) to 47 s (bands at 320 k-points) on 16 vCPUs, summing to 2.6 min.", "BoltzTraP2, band interpolation and Boltzmann transport (58 atoms, 6 bands, 350 irreducible k-points): 6 s on 4 vCPUs (AMD EPYC).", "Together these used 42 vCPU-minutes."]}}